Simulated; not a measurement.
{"formula": "Ca4ScPd5", "space_group": "P4/mmm", "property": "relaxed structure and formation energy", "method": {"name": "r²SCAN", "program": "dft", "known_error": "On alloys and other crystals with few anions or none in our tests, it missed measured formation enthalpies by 0.05 eV per atom and volumes by 1.5% on average. Its competing phases and elements may have used any of our builds. Put on one zero, their energies agreed within 0.13 meV per atom in nine of ten, but about one magnetic run in fifty ended in another state."}, "notes": ["A learned potential took the relaxation's first steps, and DFT finished it. No distortion of lower symmetry was looked for, except any that an order of spins or orbitals brings, so the crystal may be unstable against one.", "The hull is built from a list of measured and predicted phases of these elements, in the same method. Most of those were relaxed by a learned potential and then loosely by DFT, which in a few left the potential's cell as it was.", "In our tests the cohesive energies of 22 transition metals missed by 0.4 eV per atom on average, and a compound carries its elements' errors in proportion.", "The states at the Fermi level are averaged over about 0.1 eV.", "A label such as Ca1 counts that element's sites, in the structure's order.", "The formation energy is relative to fcc Ca, hcp Sc (ferromagnetic in r²SCAN, unlike the real metal; the moments lower that metal by about 40 meV per Sc atom) and fcc Pd (ferromagnetic in r²SCAN, unlike the real metal; the moments lower that metal by about 10 meV per Pd atom).", "Our list of phases has no other structure of this formula, so none was compared."], "structure": {"cell": {"a": 3.42, "c": 17.738}, "sites": [["Ca", "2g", 0, 0, 0.1955], ["Ca", "2g", 0, 0, 0.3984], ["Sc", "1a", 0, 0, 0], ["Pd", "1d", 0.5, 0.5, 0.5], ["Pd", "2h", 0.5, 0.5, 0.0828], ["Pd", "2h", 0.5, 0.5, 0.2962]], "relaxed_in": "r²SCAN", "before_relaxation": {"source": "a calculated one from the Alexandria database", "space_group": "P4/mmm", "cell": {"a": 3.463, "c": 17.666}, "sites": [["Ca", "2g", 0, 0, 0.1966], ["Ca", "2g", 0, 0, 0.3986], ["Sc", "1a", 0, 0, 0], ["Pd", "1d", 0.5, 0.5, 0.5], ["Pd", "2h", 0.5, 0.5, 0.084], ["Pd", "2h", 0.5, 0.5, 0.2967]]}}, "values": {"formation_energy_eV_per_atom": -0.714, "energy_above_hull_meV_per_atom": 12, "cohesive_energy_eV_per_atom": 4.0, "band_gap_eV": 0.0, "states_at_fermi_level_per_eV_per_atom": 0.41, "unenhanced_sommerfeld_coefficient_mJ_per_K2_per_mol_of_atoms": 0.98, "density_g_per_cm3": 5.9, "volume_Å3_per_atom": 20.75, "magnetic_order": "none", "dimensions_of_bonding": 3, "is_polar": false, "nearest_neighbours_Å": {"Sc–Pd": 2.83, "Ca–Pd": 3.01}, "neighbours": {"Ca1": "8 Pd (4 at 3.01 and 4 at 3.14 Å), 4 Ca at 3.42 Å and 1 Sc at 3.47 Å", "Ca2": "8 Pd at 3.02 Å and 4 Ca at 3.42 Å", "Sc": "8 Pd at 2.83 Å, 4 Sc at 3.42 Å and 2 Ca at 3.47 Å", "Pd1": "8 Ca at 3.02 Å and 4 Pd at 3.42 Å", "Pd2": "4 Sc at 2.83 Å, 5 Pd (1 at 2.94 and 4 at 3.42 Å) and 4 Ca at 3.14 Å", "Pd3": "8 Ca (4 at 3.01 and 4 at 3.02 Å) and 4 Pd at 3.42 Å"}, "lowest_mixture_of_other_formulas": [{"formula": "CaPd", "space_group": "Cmcm", "share_of_atoms": 0.6, "formation_energy_eV_per_atom": -0.67, "structure_is_by_analogy": true}, {"formula": "CaScPd2", "space_group": "P4/mmm", "share_of_atoms": 0.4, "formation_energy_eV_per_atom": -0.81, "structure_is_from": "Alexandria"}], "energy_above_that_mixture_meV_per_atom": 12}, "notes_on_the_results": {"notes": ["The relaxed crystal is itself among the listed phases, one from Alexandria.", "No lower state came from starting with parallel spins."]}, "run_times": {"relaxation_and_ground_state": ["The learned potential PET-MAD, first guess at the structure, which DFT may not use (10 atoms): 15 s on 4 vCPUs (AMD EPYC).", "r²SCAN single point, 5 runs (10 atoms): from 12 s (144 k-points, light settings) to 22 s (400 k-points) on 4 vCPUs (AMD EPYC), summing to 86 s.", "r²SCAN relaxation, 2 runs (10 atoms, 4 steps): 8 s (256 k-points) and 12 s (400 k-points) on 16 vCPUs (AMD EPYC).", "r²SCAN single point with band energies (10 atoms, 256 k-points, bands at 126 k-points): 14 s on 16 vCPUs (AMD EPYC).", "Together these used 16 vCPU-minutes."]}}